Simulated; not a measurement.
{"material": "PbZr₀.₇₅Ti₀.₂₅O₃/SrZr₀.₂₅Hf₀.₇₅O₃ on SrZr₀.₂₅Hf₀.₇₅O₃(001)", "family": "junctions of perovskite oxides", "design": {"substrate": "SrZr0.25Hf0.75O3", "face": "001", "first": "PbZr0.75Ti0.25O3", "second": "SrZr0.25Hf0.75O3"}, "junction": "PbZr₀.₇₅Ti₀.₂₅O₃/SrZr₀.₂₅Hf₀.₇₅O₃ on SrZr₀.₂₅Hf₀.₇₅O₃(001)", "structure": "perovskite", "substrate": "SrZr₀.₂₅Hf₀.₇₅O₃", "face": "(001)", "method": {"program": "dft", "version": "0.2.0 for most permittivities and relaxations of superlattices", "settings": "PAW at 520 eV. Each layer is relaxed in r²SCAN as a strained bulk crystal. Its band edges are those of a dielectric-dependent hybrid, which is PBE0 with its share of exact exchange set once to the inverse of the layer's electronic permittivity in r²SCAN. r²SCAN adds the shifts from a finer k-mesh and from spin–orbit coupling. The potentials at the atoms of an r²SCAN superlattice line up the two layers, whose middles are held while the interfaces relax, and the barriers are the mean of its two interfaces'."}, "check_against_measurements": {"summary": "The barrier for holes was compared with five measured junctions (Schafranek et al., 2011; Treske et al., 2015; Baniecki et al., 2017; Kim et al., 2019; Hoffmann et al., 2026), which are too few for a verdict. Two of the five are photoemission values that their authors think 0.3 and 0.4 eV too small, and two more junctions were left out since laboratories disagree. Its mean error was 0.58 eV in a value, more than the measured values' mean size of 0.34 eV, and 0.43 eV in a change between two junctions, which beats predicting no change (0.73 eV) only through one of the five. Two barriers calculated as 1.1 eV were measured as 0.16 and 0.30 eV, and one calculated as −0.54 eV as 0.15 eV. HSE06, which hadn't been chosen beforehand, did better on the same five, with 0.37 eV in a value and 0.16 eV in a change. The barrier for electrons did worse than predicting no change, with a mean error of 1.2 eV on six junctions, whose values were derived from valence offsets and gaps, or from tunnelling fits that their authors call underestimates (Kim et al., 2017 and 2019; Cho et al., 2021). Alloys and the gaps are unchecked.", "properties": {"barrier for holes": {"bar": "missed, with too few cases, an error in a change of 0.43 eV, against a bar of 0.35 and 0.73 for predicting no change, and an error in a value of 0.58 eV, against a bar of 0.17", "least_change_taken_as_resolved": "0.75 eV"}}, "failed": {"barrier for electrons": "an error in a change of 0.83 eV, against a bar of 0.13 and 0.27 for predicting no change"}}, "warnings": "An alloy is one small ordered cell, the interfaces are undoped, and the atoms don't vibrate. Whether a layer could be grown, or would relax its strain, separate or take another structure, is untested. Each bulk layer keeps a centre of inversion, so a ferroelectric is calculated unpolarised. The superlattice's free planes can polarise. In five junctions with a titanate, barring their moves in the plane changed the r²SCAN line-up by up to 0.05 eV. Relaxed in the DFT code's r²SCAN, eleven alloys' lattice constants lay from 0.1% below to 0.8% above the interpolated ones, so an alloy's strains can be out by that much. Two B cations in equal amounts are in rock-salt order, whose gap may be far from a random alloy's. The layers share an AO plane at one interface and a BO₂ plane at the other, and the barriers are the mean of the two. Those planes leave no charge even where the cations' valences differ, so any electron gas is left out.", "definitions": "The barrier for electrons is the second layer's conduction edge less the first's, and that for holes is the first's valence edge less the second's. Of the four methods, the last is the result, and the only one that the check against measurements speaks of. The substrate only sets the lattice in the plane. Strain is positive under tension, against a lattice that in an alloy is interpolated linearly between calculated ones.", "barriers_from_the_first_layer_into_the_second_eV": {"r²SCAN": {"electrons": 1.563, "holes": 0.632}, "HSE06": {"electrons": 1.464, "holes": 0.925}, "dielectric-dependent hybrid": {"electrons": 1.77, "holes": 1.323}, "that hybrid with spin–orbit coupling": {"electrons": 1.775, "holes": 1.274}}, "calculated_alignment": "straddling (type I)", "layers": [{"material": "PbZr₀.₇₅Ti₀.₂₅O₃", "is_an_ordered_model_of_an_alloy": true, "strains_along_the_cell_vectors_in_the_plane_percent": [0.23, 0.23], "principal_strains_in_the_plane_percent": [0.23, 0.23], "strain_along_the_growth_percent": 0.01, "mean_bonds_A": {"Zr–O": 2.102, "Ti–O": 1.996}, "mean_B_O_B_angles_degrees": {"in the plane": 160.6, "across the plane": 161.4}, "electronic_permittivity_r2scan": 6.32, "share_of_exact_exchange": 0.158, "orbitals_of_the_edges_r2scan": {"valence": {"O 2p": 0.768, "Pb 6s": 0.226}, "conduction": {"O 2p": 0.013, "Zr 4d": 0.23, "Ti 3d": 0.73, "Pb 6p": 0.024}}, "gap_eV": {"r²SCAN": 2.407, "HSE06": 3.262, "dielectric-dependent hybrid": 3.254, "that hybrid with spin–orbit coupling": 3.226}, "structure_before_relaxing_A": {"symbols": ["O", "O", "O", "O", "O", "O", "O", "O", "O", "O", "O", "O", "Zr", "Zr", "Zr", "Ti", "Pb", "Pb", "Pb", "Pb"], "cell": [[5.788, 0.0, 0.0], [0.0, 5.788, 0.0], [0.0, 0.0, 8.156988]], "positions": [[1.3023, 1.5917, -0.203902], [4.1963, 1.3023, 0.203902], [1.5917, 4.4857, -0.203902], [4.4857, 4.1963, 0.203902], [0.289432, 0.0, 2.039247], [2.604568, 2.894, 2.039247], [1.3023, 1.5917, 4.282396], [4.1963, 1.3023, 3.874592], [1.5917, 4.4857, 4.282396], [4.4857, 4.1963, 3.874592], [-0.289432, 0.0, 6.117741], [3.183432, 2.894, 6.117741], [0.0, 0.0, 0.0], [2.894, 2.894, 0.0], [0.0, 0.0, 4.078494], [2.894, 2.894, 4.078494], [2.894, 0.0, 2.039247], [0.0, 2.894, 2.039247], [2.894, 0.0, 6.117741], [0.0, 2.894, 6.117741]]}, "structure_after_relaxing_A": {"symbols": ["O", "O", "O", "O", "O", "O", "O", "O", "O", "O", "O", "O", "Zr", "Zr", "Zr", "Ti", "Pb", "Pb", "Pb", "Pb"], "cell": [[5.788, 0.0, 0.0], [0.0, 5.788, 0.0], [0.010194, -0.017238, 8.168461]], "positions": [[1.188065, 1.70178, 7.919371], [4.069456, 1.179903, 0.243037], [1.728739, 4.590859, 7.925424], [4.610129, 4.068982, 0.24909], [0.356434, 0.016582, 2.048505], [2.584805, 2.916414, 2.116541], [1.443878, 1.534704, 4.321622], [4.247205, 1.432392, 3.850303], [1.55099, 4.33837, 4.318157], [4.354316, 4.236058, 3.846839], [5.44176, -0.03382, 6.119956], [3.213389, 2.854348, 6.05192], [0.0, 0.0, -0.0], [2.894, 2.894, -0.0], [0.005097, -0.008619, 4.08423], [2.899097, 2.885381, 4.08423], [2.90389, -0.053957, 2.105036], [-0.022971, 2.863567, 2.110851], [2.894304, 0.036719, 6.063425], [0.033165, 2.907195, 6.05761]]}}, {"material": "SrZr₀.₂₅Hf₀.₇₅O₃", "is_an_ordered_model_of_an_alloy": true, "strains_along_the_cell_vectors_in_the_plane_percent": [0.0, 0.0], "principal_strains_in_the_plane_percent": [0.0, 0.0], "strain_along_the_growth_percent": -0.09, "mean_bonds_A": {"Zr–O": 2.096, "Hf–O": 2.083}, "mean_B_O_B_angles_degrees": {"in the plane": 157.5, "across the plane": 156.9}, "electronic_permittivity_r2scan": 4.12, "share_of_exact_exchange": 0.243, "orbitals_of_the_edges_r2scan": {"valence": {"O 2p": 0.981, "Hf 5p": 0.007, "Hf 4f": 0.007}, "conduction": {"O 2p": 0.024, "Zr 4d": 0.425, "Hf 5d": 0.549}}, "gap_eV": {"r²SCAN": 4.602, "HSE06": 5.651, "dielectric-dependent hybrid": 6.347, "that hybrid with spin–orbit coupling": 6.275}, "structure_before_relaxing_A": {"symbols": ["O", "O", "O", "O", "O", "O", "O", "O", "O", "O", "O", "O", "Zr", "Hf", "Hf", "Hf", "Sr", "Sr", "Sr", "Sr"], "cell": [[5.788, 0.0, 0.0], [0.0, 5.788, 0.0], [0.0, 0.0, 8.185]], "positions": [[1.3023, 1.5917, -0.204637], [4.1963, 1.3023, 0.204637], [1.5917, 4.4857, -0.204637], [4.4857, 4.1963, 0.204637], [0.289383, 0.0, 2.04625], [2.604617, 2.894, 2.04625], [1.3023, 1.5917, 4.297137], [4.1963, 1.3023, 3.887863], [1.5917, 4.4857, 4.297137], [4.4857, 4.1963, 3.887863], [-0.289383, 0.0, 6.13875], [3.183383, 2.894, 6.13875], [0.0, 0.0, 0.0], [2.894, 2.894, 0.0], [0.0, 0.0, 4.0925], [2.894, 2.894, 4.0925], [2.894, 0.0, 2.04625], [0.0, 2.894, 2.04625], [2.894, 0.0, 6.13875], [0.0, 2.894, 6.13875]]}, "structure_after_relaxing_A": {"symbols": ["O", "O", "O", "O", "O", "O", "O", "O", "O", "O", "O", "O", "Zr", "Hf", "Hf", "Hf", "Sr", "Sr", "Sr", "Sr"], "cell": [[5.788, 0.0, 0.0], [0.0, 5.788, 0.0], [-0.001025, -0.002255, 8.177952]], "positions": [[1.249193, 1.653652, 7.873502], [4.131787, 1.248306, 0.302326], [1.655188, 4.53744, 7.875626], [4.537782, 4.132093, 0.304449], [0.410017, 0.091399, 2.053233], [2.48799, 2.98133, 2.045475], [1.266221, 1.627263, 4.392434], [4.160243, 1.26514, 3.787833], [1.626732, 4.520606, 4.390119], [4.520754, 4.158482, 3.785517], [5.376959, -0.093654, 6.124718], [3.298985, 2.804415, 6.132477], [0.0, 0.0, -0.0], [2.894, 2.894, 0.0], [-0.000512, -0.001127, 4.088976], [2.893488, 2.892873, 4.088976], [2.925196, -0.153431, 2.050136], [-0.031268, 2.741704, 2.050839], [2.861779, 0.151176, 6.127816], [0.030243, 3.044041, 6.127113]]}}], "superlattice": {"thicknesses_A": {"PbZr₀.₇₅Ti₀.₂₅O₃": 22.5, "SrZr₀.₂₅Hf₀.₇₅O₃": 26.6}, "atoms_held": [1, 3, 6, 8, 11, 14, 17, 20, 23, 26, 29, 31, 34, 36, 39, 42, 45, 48, 51, 53, 56, 59, 63, 66, 70, 73, 76, 79, 82, 85, 89, 92, 95, 98, 102, 105, 108, 111, 115, 118], "structure_before_relaxing_A": {"symbols": ["O", "O", "O", "O", "O", "O", "O", "O", "O", "O", "O", "O", "O", "O", "O", "O", "O", "O", "O", "O", "O", "O", "O", "O", "O", "O", "O", "O", "O", "O", "O", "O", "O", "Zr", "Zr", "Zr", "Zr", "Zr", "Zr", "Zr", "Zr", "Ti", "Ti", "Ti", "Pb", "Pb", "Pb", "Pb", "Pb", "Pb", "Pb", "Pb", "Pb", "Pb", "Pb", "O", "O", "O", "O", "O", "O", "O", "O", "O", "O", "O", "O", "O", "O", "O", "O", "O", "O", "O", "O", "O", "O", "O", "O", "O", "O", "O", "O", "O", "O", "O", "O", "O", "O", "O", "O", "O", "O", "O", "Zr", "Zr", "Zr", "Hf", "Hf", "Hf", "Hf", "Hf", "Hf", "Hf", "Hf", "Hf", "Hf", "Sr", "Sr", "Sr", "Sr", "Sr", "Sr", "Sr", "Sr", "Sr", "Sr", "Sr", "Sr", "Sr"], "cell": [[5.788, 0.0, 0.0], [0.0, 5.788, 0.0], [0.024702, -0.054733, 49.041612]], "positions": [[1.202573, 1.664285, 48.792522], [1.188065, 1.70178, 7.919371], [1.198259, 1.684542, 16.087832], [4.07965, 1.162665, 8.411498], [4.089844, 1.145427, 16.579959], [1.743247, 4.553364, 48.798575], [1.728739, 4.590859, 7.925424], [1.738933, 4.573621, 16.093885], [4.620323, 4.051744, 8.417551], [4.630517, 4.034506, 16.586012], [0.356434, 0.016582, 2.048505], [0.366628, -0.000656, 10.216966], [0.376822, -0.017894, 18.385427], [2.584805, 2.916414, 2.116541], [2.594999, 2.899176, 10.285002], [2.605193, 2.881938, 18.453463], [1.443878, 1.534704, 4.321622], [1.454072, 1.517466, 12.490083], [1.464266, 1.500228, 20.658544], [4.247205, 1.432392, 3.850303], [4.257399, 1.415154, 12.018764], [4.267593, 1.397916, 20.187225], [1.55099, 4.33837, 4.318157], [1.561184, 4.321132, 12.486618], [1.571378, 4.303894, 20.655079], [4.354316, 4.236058, 3.846839], [4.36451, 4.21882, 12.0153], [4.374704, 4.201582, 20.183761], [5.44176, 5.75418, 6.119956], [5.451954, 5.736942, 14.288417], [3.213389, 2.854348, 6.05192], [3.223583, 2.83711, 14.220381], [3.233777, 2.819872, 22.388842], [-0.0, 0.0, 0.0], [0.010194, 5.770762, 8.168461], [0.020388, 5.753524, 16.336922], [2.904194, 2.876762, 8.168461], [2.914388, 2.859524, 16.336922], [0.005097, 5.779381, 4.08423], [0.015291, 5.762143, 12.252691], [0.025485, 5.744905, 20.421152], [2.899097, 2.885381, 4.08423], [2.909291, 2.868143, 12.252691], [2.919485, 2.850905, 20.421152], [2.90389, 5.734043, 2.105036], [2.914084, 5.716805, 10.273497], [2.924278, 5.699567, 18.441958], [5.765029, 2.863567, 2.110851], [5.775223, 2.846329, 10.279312], [5.785417, 2.829091, 18.447773], [2.894304, 0.036719, 6.063425], [2.904498, 0.019481, 14.231886], [0.033165, 2.907195, 6.05761], [0.043359, 2.889957, 14.226071], [0.053553, 2.872719, 22.394532], [1.277995, 1.607939, 24.203306], [1.27697, 1.605684, 32.381258], [1.275945, 1.603429, 40.55921], [4.159564, 1.200338, 24.810082], [4.158539, 1.198083, 32.988034], [4.157514, 1.195828, 41.165986], [4.131787, 1.248306, 0.302326], [1.68399, 4.491727, 24.20543], [1.682965, 4.489472, 32.383382], [1.68194, 4.487217, 40.561334], [4.565559, 4.084125, 24.812205], [4.564534, 4.08187, 32.990157], [4.563509, 4.079615, 41.168109], [4.537782, 4.132093, 0.304449], [0.437794, 0.043431, 26.560989], [0.436769, 0.041176, 34.738941], [0.435744, 0.038921, 42.916893], [2.515767, 2.933362, 26.553231], [2.514742, 2.931107, 34.731183], [2.513717, 2.928852, 42.909135], [1.293998, 1.579295, 28.90019], [1.292973, 1.57704, 37.078142], [1.291948, 1.574785, 45.256094], [4.18802, 1.217172, 28.295589], [4.186995, 1.214917, 36.473541], [4.18597, 1.212662, 44.651493], [1.654509, 4.472638, 28.897875], [1.653484, 4.470383, 37.075827], [1.652459, 4.468128, 45.253779], [4.548531, 4.110514, 28.293273], [4.547506, 4.108259, 36.471225], [4.546481, 4.106004, 44.649177], [5.405761, 5.648633, 22.454522], [5.404736, 5.646378, 30.632474], [5.403711, 5.644123, 38.810426], [5.402686, 5.641868, 46.988378], [3.326762, 2.756447, 30.640233], [3.325737, 2.754192, 38.818185], [3.324712, 2.751937, 46.996137], [0.027777, 5.740032, 24.507756], [0.026752, 5.737777, 32.685708], [0.025727, 5.735522, 40.86366], [2.921777, 2.846032, 24.507756], [2.920752, 2.843777, 32.685708], [2.919727, 2.841522, 40.86366], [2.894, 2.894, 0.0], [0.027265, 5.738905, 28.596732], [0.02624, 5.73665, 36.774684], [0.025215, 5.734395, 44.952636], [2.921265, 2.844905, 28.596732], [2.92024, 2.84265, 36.774684], [2.919215, 2.840395, 44.952636], [2.952973, 5.586601, 26.557892], [2.951948, 5.584346, 34.735844], [2.950923, 5.582091, 42.913796], [5.784509, 2.693736, 26.558595], [5.783484, 2.691481, 34.736547], [5.782459, 2.689226, 42.914499], [2.890581, 0.105463, 22.45762], [2.889556, 0.103208, 30.635572], [2.888531, 0.100953, 38.813524], [2.887506, 0.098698, 46.991476], [0.05802, 2.996073, 30.634869], [0.056995, 2.993818, 38.812821], [0.05597, 2.991563, 46.990773]]}, "structure_after_relaxing_A": {"symbols": ["O", "O", "O", "O", "O", "O", "O", "O", "O", "O", "O", "O", "O", "O", "O", "O", "O", "O", "O", "O", "O", "O", "O", "O", "O", "O", "O", "O", "O", "O", "O", "O", "O", "Zr", "Zr", "Zr", "Zr", "Zr", "Zr", "Zr", "Zr", "Ti", "Ti", "Ti", "Pb", "Pb", "Pb", "Pb", "Pb", "Pb", "Pb", "Pb", "Pb", "Pb", "Pb", "O", "O", "O", "O", "O", "O", "O", "O", "O", "O", "O", "O", "O", "O", "O", "O", "O", "O", "O", "O", "O", "O", "O", "O", "O", "O", "O", "O", "O", "O", "O", "O", "O", "O", "O", "O", "O", "O", "O", "Zr", "Zr", "Zr", "Hf", "Hf", "Hf", "Hf", "Hf", "Hf", "Hf", "Hf", "Hf", "Hf", "Sr", "Sr", "Sr", "Sr", "Sr", "Sr", "Sr", "Sr", "Sr", "Sr", "Sr", "Sr", "Sr"], "cell": [[5.788, 0.0, 0.0], [0.0, 5.788, 0.0], [0.024702, -0.054733, 49.041612]], "positions": [[1.317476, 1.540766, 48.724989], [1.188065, 1.70178, 7.919371], [1.14505, 1.729323, 16.141352], [4.07965, 1.162665, 8.411498], [4.05413, 1.125935, 16.523043], [1.641133, 4.422427, 48.682818], [1.728739, 4.590859, 7.925424], [1.729729, 4.588734, 16.122563], [4.620323, 4.051744, 8.417551], [4.599739, 4.054276, 16.590408], [0.25039, -0.217082, 2.041663], [0.366628, -0.000656, 10.216966], [0.321612, 0.130677, 18.40203], [2.676818, 2.757698, 2.109329], [2.594999, 2.899176, 10.285002], [2.573197, 2.953934, 18.446732], [1.495135, 1.450651, 4.278727], [1.454072, 1.517466, 12.490083], [1.418477, 1.526444, 20.681351], [4.250132, 1.345183, 3.889578], [4.257399, 1.415154, 12.018764], [4.20946, 1.42071, 20.244743], [1.544713, 4.256666, 4.297427], [1.561184, 4.321132, 12.486618], [1.529653, 4.350783, 20.661401], [4.380436, 4.149121, 3.888882], [4.36451, 4.21882, 12.0153], [4.269151, 4.277446, 20.283861], [5.460502, 5.611517, 6.110033], [5.451954, 5.736942, 14.288417], [3.223398, 2.757644, 6.056001], [3.223583, 2.83711, 14.220381], [3.14975, 2.804884, 22.398194], [0.002835, 0.032863, -0.041715], [0.010194, 5.770762, 8.168461], [-4e-06, 5.729413, 16.339097], [2.904194, 2.876762, 8.168461], [2.935411, 2.831417, 16.335908], [0.031514, 5.860409, 4.07591], [0.015291, 5.762143, 12.252691], [0.016285, 5.656477, 20.449457], [2.890974, 2.989337, 4.084175], [2.909291, 2.868143, 12.252691], [2.978734, 2.795264, 20.47918], [2.942262, 6.093006, 2.125641], [2.914084, 5.716805, 10.273497], [2.905213, 5.505431, 18.427635], [5.704291, 3.121411, 2.085217], [5.775223, 2.846329, 10.279312], [5.952834, 2.643426, 18.438298], [2.922271, 0.217351, 6.062704], [2.904498, 0.019481, 14.231886], [-0.016135, 3.059511, 6.073373], [0.043359, 2.889957, 14.226071], [0.157953, 2.681728, 22.398623], [1.277575, 1.633711, 24.252429], [1.27697, 1.605684, 32.381258], [1.276855, 1.601087, 40.555869], [4.180673, 1.240897, 24.811757], [4.158539, 1.198083, 32.988034], [4.158333, 1.195557, 41.164528], [4.093166, 1.186752, 0.194973], [1.733136, 4.554132, 24.255648], [1.682965, 4.489472, 32.383382], [1.680257, 4.484708, 40.557758], [4.537478, 4.132859, 24.8302], [4.564534, 4.08187, 32.990157], [4.562014, 4.079688, 41.167178], [4.591679, 4.051056, 0.175388], [0.433187, 0.063718, 26.561065], [0.436769, 0.041176, 34.738941], [0.436754, 0.036022, 42.910508], [2.518702, 2.932879, 26.543465], [2.514742, 2.931107, 34.731183], [2.512733, 2.926335, 42.905764], [1.292737, 1.584941, 28.896471], [1.292973, 1.57704, 37.078142], [1.288545, 1.573159, 45.24433], [4.187055, 1.221457, 28.298865], [4.186995, 1.214917, 36.473541], [4.184168, 1.208407, 44.64699], [1.65467, 4.478457, 28.891979], [1.653484, 4.470383, 37.075827], [1.654741, 4.468218, 45.241428], [4.550744, 4.113608, 28.287448], [4.547506, 4.108259, 36.471225], [4.548024, 4.100008, 44.64875], [5.450901, 5.917158, 22.466279], [5.404527, 5.648171, 30.631732], [5.403711, 5.644123, 38.810426], [5.406791, 5.638837, 46.973822], [3.324241, 2.761275, 30.637291], [3.325737, 2.754192, 38.818185], [3.308428, 2.738894, 46.993871], [0.040314, 5.701942, 24.52452], [0.026752, 5.737777, 32.685708], [0.025158, 5.734531, 40.859335], [2.935909, 2.84758, 24.504009], [2.920752, 2.843777, 32.685708], [2.91933, 2.840351, 40.861849], [2.888258, 2.936791, -0.014227], [0.025277, 5.742432, 28.59854], [0.02624, 5.73665, 36.774684], [0.027723, 5.731611, 44.939019], [2.92157, 2.851233, 28.590403], [2.92024, 2.84265, 36.774684], [2.916039, 2.837772, 44.947748], [2.953666, 5.600867, 26.54215], [2.951948, 5.584346, 34.735844], [2.95073, 5.579305, 42.910986], [5.784621, 2.682453, 26.547669], [5.783484, 2.691481, 34.736547], [5.781514, 2.687066, 42.91217], [2.917412, -0.011731, 22.370641], [2.888033, 0.10703, 30.631467], [2.888531, 0.100953, 38.813524], [2.89034, 0.106758, 46.988771], [0.05806, 2.99675, 30.631533], [0.056995, 2.993818, 38.812821], [0.050815, 2.99526, 46.990582]]}}, "run_times": ["r²SCAN relaxation of a strained layer in the DFT code, 4 runs (20 atoms): 48 to 132 s each on 16 vCPUs (AMD EPYC, Intel Xeon).", "r²SCAN bands and permittivity of a strained layer in the DFT code, 2 runs (20 atoms): 127 to 209 s each on 16 vCPUs (AMD EPYC, Intel Xeon).", "r²SCAN, HSE06, dielectric-dependent hybrid and spin–orbit levels of a strained layer in the DFT code, 2 runs (20 atoms): 160 to 196 s each on 16 vCPUs (AMD EPYC).", "r²SCAN relaxation of the superlattice (120 atoms): 429 s on 16 vCPUs (AMD EPYC)."]}